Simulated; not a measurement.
{"material": "amorphous As₁₇Sb₁₃Se₇₀", "nominal_atomic_percent": {"As": 17.0, "Sb": 13.0, "Se": 70.0}, "how_its_cells_were_made": "A learned potential (a NEP) cooled 6 melts of about 100 atoms (starting temperature 1200 K) at 0.7 K/ps, under 0.3 GPa, and another, PET-MAD, annealed them. VASP, in r²SCAN+rVV10 without spin, then relaxed each glass's atoms and volume at 0 K. The melts were cooled under a load, which was chosen to bring six trial glasses near their measured densities. So fast a quench leaves more disorder than a real glass has, and the composition may really crystallise or unmix.", "cell": "Number 3 of 6. One cell's values scatter about the glass's.", "atoms_in_the_cell": {"As": 17, "Sb": 13, "Se": 70}, "structure": {"method": "A learned potential's quench, last relaxed in r²SCAN+rVV10 by our DFT code.", "cubic_cell_side_angstrom": 14.246, "positions_angstrom": {"As": [[10.85, 3.27, 0.78], [2.04, 10.53, 9.18], [8.29, 5.6, 1.83], [3.97, 13.99, 0.49], [13.49, 2.48, 13.26], [11.44, 12.48, 3.76], [0.47, 11.47, 4.41], [13.09, 13.54, 12.15], [8.5, 8.52, 6.75], [1.54, 1.29, 2.85], [11.42, 0.66, 6.14], [11.79, 7.67, 10.48], [3.57, 9.48, 6.04], [1.17, 7.0, 13.98], [5.5, 5.23, 11.22], [5.24, 6.42, 6.57], [10.37, 10.69, 8.16]], "Sb": [[10.52, 10.59, 12.53], [8.93, 8.96, 1.42], [11.24, 6.52, 4.9], [4.47, 1.18, 5.2], [2.29, 10.59, 13.42], [1.15, 8.27, 3.25], [1.04, 7.2, 8.8], [4.82, 7.41, 13.89], [14.22, 3.8, 8.95], [7.3, 11.96, 9.74], [7.37, 2.94, 13.6], [7.76, 4.43, 5.12], [7.84, 12.46, 1.08]], "Se": [[6.49, 7.4, 11.83], [12.35, 12.71, 6.17], [3.85, 9.09, 8.43], [8.79, 7.5, 4.53], [5.17, 5.07, 4.65], [0.34, 9.18, 0.43], [12.8, 1.86, 1.26], [13.86, 2.77, 5.18], [7.9, 10.13, 13.63], [9.64, 1.56, 13.74], [7.4, 1.9, 5.73], [0.02, 9.55, 8.25], [13.09, 11.25, 11.52], [13.95, 5.96, 2.68], [4.42, 9.94, 0.49], [10.92, 8.47, 7.38], [5.56, 10.86, 11.34], [5.09, 0.3, 11.04], [6.56, 14.04, 12.82], [2.73, 2.04, 12.52], [2.71, 7.68, 12.22], [2.39, 10.57, 3.22], [7.21, 3.48, 11.03], [8.52, 13.48, 11.58], [11.48, 14.08, 10.38], [11.33, 10.6, 0.83], [10.18, 5.01, 8.38], [9.55, 14.03, 7.46], [6.72, 14.15, 2.99], [10.59, 12.84, 0.98], [11.82, 6.76, 2.31], [1.29, 3.71, 13.4], [4.11, 1.72, 7.77], [7.28, 5.68, 7.58], [10.03, 5.99, 10.49], [1.68, 1.44, 10.48], [0.81, 13.52, 10.76], [8.68, 5.21, 13.77], [2.19, 14.13, 4.66], [8.71, 10.95, 6.45], [8.82, 9.85, 9.94], [10.5, 4.07, 5.07], [13.84, 6.49, 10.97], [13.86, 5.7, 7.22], [1.56, 3.43, 4.0], [3.62, 1.8, 1.69], [2.27, 7.47, 5.53], [8.11, 10.78, 3.01], [8.2, 1.63, 7.92], [11.15, 8.06, 12.77], [3.84, 12.48, 11.18], [10.6, 0.47, 3.86], [0.48, 1.9, 7.17], [4.69, 4.77, 13.45], [2.87, 6.67, 1.5], [12.08, 4.43, 13.31], [7.38, 3.53, 2.47], [5.03, 12.68, 2.28], [4.4, 12.94, 7.97], [6.51, 7.36, 1.79], [5.49, 13.11, 5.89], [5.75, 8.6, 5.42], [3.59, 4.06, 7.49], [11.45, 3.03, 8.69], [2.64, 4.45, 9.57], [10.76, 2.04, 10.81], [13.33, 9.44, 4.35], [2.15, 12.29, 7.53], [1.84, 12.89, 0.55], [13.61, 12.74, 2.66]]}}, "density": {"method": "The volume that VASP's r²SCAN+rVV10 gave after the learned potential's quench.", "known_error": "It was about 4% under the measured density in 32 chalcogenide glasses and films.", "g_per_cm3": 4.82}, "thermal_conductivity": {"method": "Calculated by the harmonic theory of Allen and Feldman, in r²SCAN+rVV10 without spin, by our plane-wave PAW DFT code. That relaxed the cell's atoms again at its volume, to 0.003 eV/Å, and found its force constants by perturbation theory, at 300 eV and Γ. They were interpolated to 4×4×4 wavevectors. The long-ranged forces of the Born charges are left out in this cell, where the filled and empty levels at that k-point, which may be a defect's, lie within 0.5 eV, and the levels there are smeared by 0.05 eV. A mode's diffusivity sums its couplings to the others by the heat flux, and we gave that sum's delta function a Gaussian's standard deviation of 0.36 meV, which is four spacings of the lower half of the modes. The modes have Bose–Einstein statistics, and the structure is frozen at every temperature. Anharmonicity, the long free paths of sound waves, any electrons' heat and a film's interfaces are left out.", "known_error": "It usually reads low, and it failed its check on changes. For about 35 chalcogenide glasses and films at room temperature, it gave a median of about 0.75 of the measured value, and 0.6 to 1.15 for eight in ten. Most bulk selenides read about 0.7, as did Ge₂Sb₂Te₅, the best-measured film, while one laboratory's films and two Te-rich glasses mostly read high. It followed the changes among bulk Ge–Ga–Se glasses, but among like tellurides it did worse than assuming none. Other temperatures are unchecked, and many such glasses soften or crystallise below 600 K.", "cautions": ["Some of these results are doubtful; see the notes after them."], "at_300_k_w_per_m_k": 0.158, "along_x_y_and_z_at_300_k_w_per_m_k": [0.172, 0.158, 0.143], "by_temperature_w_per_m_k": {"100 K": 0.145, "150 K": 0.153, "200 K": 0.156, "250 K": 0.157, "300 K": 0.158, "400 K": 0.159, "500 K": 0.159, "600 K": 0.159}, "notes_on_the_results": {"cautions": ["In this cell, some interpolated modes away from Γ are imaginary, and are left out."]}}, "run_times": ["r²SCAN+rVV10 relaxation, perturbation theory and Allen–Feldman sums in our DFT code (100 atoms): 924 s on 16 vCPUs (AMD EPYC)."]}